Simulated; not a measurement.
{"formula": "VN", "space_group": "Fm-3m", "property": "surface energy and work function", "of": {"face": "(3 1 1)", "termination": "half a plane of V, with N at 0.62 Å beneath it as cut"}, "method": {"name": "r²SCAN on a slab", "program": "dft", "known_error": "In our r²SCAN tests on four faces of Fe and Ni, work functions were 0.25 to 1.0 eV too low, and Fe's mean surface energy matched measurement; other magnets' are untested."}, "notes": ["The surface stress is rough: in our test on one face of a metal, it went from 0.8 to 1.9 N/m with the mesh and the thickness.", "The moments are sizes, for each element's outermost atoms, however deep those lie. Each is within a sphere whose radius is about 0.4 of its atom's shortest bond, so a change in that bond at the face changes the value by that alone.", "The cut leaves half of one plane on each side, and a face that ends in a whole plane can have very different values.", "The cut breaks 55.7 V–V (2.90 to 2.95 Å) and 34.8 V–N (2.05 to 2.12 Å) bonds per nm², for the two new faces together.", "The slab is bare and stoichiometric. A learned potential (PET-OMat) chose its cut and starting positions, from which r²SCAN relaxed it, with its middle held. A reconstruction may have been missed, and no other thickness was tried.", "The remaining notes are on the crystal's structure and ground state.", "A real form can lie above another if it is made at high pressure or temperature. DFT can also misrank two forms, as r²SCAN puts rutile above anatase, and hcp Co above bcc.", "r²SCAN can give a metal moments that are too large, or that the real one lacks, and can choose the wrong order."], "caution": "Some of these results are doubtful; see the notes after them.", "structure": {"cell": {"a": 4.148}, "sites": [["V", "4a", 0, 0, 0], ["N", "4b", 0.5, 0.5, 0.5]], "relaxed_in": "r²SCAN", "starting_structure": "a measured one from the Crystallography Open Database", "slab": {"atoms": 36, "thickness_A": 11.2, "surface_cell": {"a": 5.13, "b": 5.9, "gamma": 108.3}}}, "values": {"surface_energy_J_per_m2": 1.96, "work_function_eV": 3.55, "tensile_surface_stress_averaged_over_directions_N_per_m": 1.3, "outer_atoms_move_out_from_slab_middle_A": {"V": -0.33}, "moment_within_spheres_of_topmost_atoms_μB": {"V": 0.48}, "their_moment_within_spheres_in_the_crystal_μB": {"V": 1.05}}, "measured": ["Measured on VN (Fm-3m): work function 2.75 eV (thermionic emission).", "Measured on VN (Fm-3m): work function 3.56 eV."], "ground_state": {"method": "r²SCAN", "program": "dft", "energy_above_hull_meV_per_atom": 132, "magnetic_order": "antiferromagnetic"}, "notes_on_the_results": {"notes": ["The slab was started in the crystal's magnetic order, and no other was tried, but the spins of some V atoms near a face turned over.", "Another cut of this face gives 1.86 J/m².", "The remaining notes are on the crystal's structure and ground state.", "The crystal lies 132 meV per atom above another structure of this formula, one from the Materials Project in space group P-6m2.", "In its magnetic order, a distortion strains the crystal by up to 2.0%, which is averaged out in the structure that is given."]}, "run_times": {"this_property": ["The learned potential PET-OMat, first guess at the structure, which DFT may not use (4 atoms): 11 s on 4 vCPUs (AMD EPYC).", "The learned potential PET-OMat, screening and relaxations of candidate slabs, 4 runs (at most 96 atoms): from 26 s (1 face) to 55 s (7 faces) on 16 vCPUs, summing to 2.6 min.", "r²SCAN relaxation in a fixed cell, with its SCF unconverged, 2 runs (spin-polarised, cell with vacuum): 12 min (24 atoms, 81 k-points, 3 steps) and 20 min (36 atoms, 56 k-points) on 16 vCPUs (Intel Xeon).", "r²SCAN relaxation in a fixed cell, 2 runs (spin-polarised, cell with vacuum): 21 min (24 atoms, 81 k-points, 8 steps) and 51 min (36 atoms, 56 k-points, 6 steps) on 32 vCPUs (Intel Xeon).", "r²SCAN relaxation in a fixed cell, 2 runs (spin-polarised, cell with vacuum): 2.6 min (20 atoms, 104 k-points, 6 steps) and 24 min (36 atoms, 56 k-points, 8 steps) on 16 vCPUs (AMD EPYC).", "r²SCAN single point, 5 runs (spin-polarised): from 2.3 min (4 atoms, 5,830 k-points) to 15 min (36 atoms, 110 k-points, cell with vacuum) on 16 vCPUs, summing to 32 min.", "r²SCAN single point, 2 runs (4 atoms, spin-polarised): 1.8 min (5,852 k-points) and 6.2 min (7,056 k-points) on 4 vCPUs.", "Together these used 64 vCPU-hours.", "These runs were for 4 cuts of its faces together."]}}